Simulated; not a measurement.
{"formula": "SbAsSe3", "space_group": "Pnma", "property": "point defect", "of": {"defect": "As on Sb's site"}, "method": {"name": "HSE06 supercell at one k-point, with the atoms held where r²SCAN+rVV10 left them after a search in PBEsol, and corrected for its size", "program": "VASP 6.6.1, with our DFT code for the band gap and the permittivities, and pydefect 0.10.1 for the correction"}, "notes": ["Charges from +2 to −2 were calculated, in a supercell of 60 atoms whose images lie 9.6 Å apart. There, at one mean-value k-point, away from Γ, VASP relaxed 16 defect structures with PBEsol, and then, with r²SCAN+rVV10, the best at each charge that the defect held. A relaxation stops, often at its first step in the second functional, once it is predicted to gain under 4 meV more in the first or 8 meV in the second, and that gain is counted. One that runs out of steps may have up to 50 meV left. The size correction (after Kumagai and Oba) uses a static permittivity of 23 to 132 by axis.", "An electron that might trap itself beside it wasn't sought. Only the nearest neighbours are listed, so longer bonds may be left out.", "The remaining notes are on the crystal's structure and ground state.", "Without spin–orbit coupling, a narrow gap in r²SCAN+rVV10 of a compound of Sb, Te, Hg or Tl can be too wide as well as too narrow."], "structure": {"cell": {"a": 9.62, "b": 3.872, "c": 13.866}, "sites": [["Sb", "4c", 0.0293, 0.25, 0.1361], ["As", "4c", 0.1468, 0.25, 0.555], ["Se", "4c", 0.1656, 0.25, 0.9725], ["Se", "4c", 0.2991, 0.25, 0.7099], ["Se", "4c", 0.5023, 0.25, 0.1199]], "relaxed_in": "r²SCAN+rVV10", "starting_structure": "a calculated one from the Alexandria database"}, "values": {"host_band_gap_eV": 0.93, "stable_charges": [0], "transition_levels": []}, "ground_state": {"method": "r²SCAN+rVV10", "program": "our DFT code", "energy_above_hull_meV_per_atom": 14, "magnetic_order": "none"}, "notes_on_the_results": {"notes": ["VASP then ran HSE06 on one of the defect's structures and on the perfect cell, with the atoms held. Those are the states that were stable in r²SCAN or might become so, and the hybrid hasn't tested any other charge. The valence-band top is the perfect cell's highest level, moved by r²SCAN's step from its k-point to the true top, and the gap of 0.9 eV is HSE06's by our DFT code. These values leave out spin–orbit coupling, which narrows the ground state's gap by 0.03 eV.", "The defect is neutral at every Fermi level, with no level found in the gap. No positive state was found to be stable in the gap. No negative state was found to be stable in the gap.", "Counting from the valence-band top, the study from r²SCAN+rVV10's energies, in the same gap, has no level in the gap.", "At a charge of 0, it has 5 Se at 2.42 to 3.09 Å, where Sb had 5 Se at 2.62 to 3.09 Å, and lies 0.3 Å off the site."], "on_the_method": {"known_error": "This sort of defect wasn't checked systematically, but donors' levels deeper than 0.1 eV were 0.3 eV from measured ones on average, and anion vacancies' 0.5 eV."}}, "run_times": {"this_property": ["Our DFT code, r²SCAN single point, 2 runs (20 atoms): 14 s (20 k-points) and 42 s (72 k-points) on 4 vCPUs.", "Our DFT code, r²SCAN single point with band energies (20 atoms, 48 k-points, bands at 75 k-points): 3 s on one H100 GPU.", "Our DFT code, r²SCAN single point with band energies, 4 runs (20 atoms, 48 k-points): from 17 s (bands at 17 k-points) to 67 s (bands at 24 k-points) on 4 vCPUs, summing to 2.1 min.", "Our DFT code, HSE06 single point with band energies (20 atoms, 32 k-points, bands at 9 k-points): 10 min on 32 vCPUs (Intel Xeon).", "Our DFT code, r²SCAN single point with band energies (20 atoms, 48 k-points, bands at 4 k-points): 35 s on 4 vCPUs (Intel Xeon 6975P-C).", "Our DFT code, r²SCAN DFPT Γ-point phonons, permittivity and Born charges with their ground state (20 atoms, 72 k-points, further k-points of its own for the field's response): 14 s on one H100 GPU.", "pydefect, finite-size charge corrections, 14 runs: 2 to 3 s each on 4 vCPUs (AMD EPYC), summing to 39 s.", "Its runs, timed or not, include those on the perfect crystal, and the semilocal search for the defect's structures."]}}